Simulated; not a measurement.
{"formula": "Ta2PtSe4S2", "space_group": "C2/m", "property": "electric field gradients and quadrupole couplings", "method": {"name": "r²SCAN+rVV10", "program": "dft", "known_error": "In our tests on 74 crystals, 83 quadrupole couplings of various elements lay typically 10% from the measured ones, and within 25% four times in five, though small ones can be far off."}, "notes": ["The gradients are for atoms at rest. Vzz is the tensor's principal value of largest size. A coupling is the size of eQVzz/h, for the isotope's tabulated quadrupole moment Q (Stone, IAEA, INDC(NDS)-0833, 2021). A site's number counts its element's sites in the structure's order.", "Spin–orbit coupling is left out, which can move the gradients at and beside Pt and Ta. In our tests it moved some heavy elements' by next to nothing, and Bi's in Bi₂Se₃ by over half."], "caution": "Some of these results are doubtful; see the notes after them.", "values": {"sites": {"Pt": {"Vzz_1e21_V_per_m2": null}, "Ta": {"Vzz_1e21_V_per_m2": -11.5, "asymmetry": 0.96, "isotope": "181Ta", "quadrupole_coupling_size_MHz": 884, "highest_NQR_line_MHz": 171}, "Se1": {"Vzz_1e21_V_per_m2": 14.8, "asymmetry": 0.09}, "Se2": {"Vzz_1e21_V_per_m2": -4.0, "asymmetry": 0.04}, "S": {"Vzz_1e21_V_per_m2": 7.45, "asymmetry": 0.77, "Vzz_axis": "at 23° to its shortest bond (to Pt)", "isotope": "33S", "quadrupole_coupling_size_MHz": 12.5, "highest_NQR_line_MHz": 6.84}}}, "structure": {"cell": {"a": 12.453, "b": 3.349, "c": 10.565, "beta": 118.53}, "sites": [["Pt", "2a", 0, 0, 0], ["Ta", "4i", 0.3193, 0, 0.7112], ["Se", "4i", 0.2247, 0, 0.1302], ["Se", "4i", 0.3452, 0, 0.4672], ["S", "4i", 0.0158, 0, 0.2296]], "relaxed_in": "r²SCAN+rVV10", "starting_structure": "a calculated one from the Open Quantum Materials Database"}, "ground_state": {"method": "r²SCAN+rVV10", "program": "dft", "energy_above_hull_meV_per_atom": 26, "magnetic_order": "none"}, "notes_on_the_results": {"notes": ["In 10²¹ V/m², Vzz comes out as +9.22 (asymmetry 0.49) at Pt. That isn't given as a value, since it's what is left of large parts that cancel, on which our codes have disagreed.", "By Löwdin's projections, S's p orbital along the axis of Vzz holds 1.38 electrons, and the two across it 1.53 each on average. These counts move charge from anions to cations, so they compare only between sites with like neighbours, and to about 0.03 electron. In our tests an imbalance of under 0.2 electron followed the gradient poorly.", "At Ta, Se1 and Se2, a coarser mesh of k-points may change the gradient by up to a quarter, or by 0.04 × 10²¹ V/m² where it is small.", "Where the asymmetry is near 1, Vzz's sign and axis say little."]}, "run_times": {"this_property": ["r²SCAN+rVV10 single point with electric field gradients, 2 runs (9 atoms): 13 s (1,080 k-points) and 50 s (2,100 k-points) on 16 vCPUs.", "r²SCAN+rVV10 single point (9 atoms, 480 k-points): 12 s on 16 vCPUs (AMD EPYC).", "Together these used 20 vCPU-minutes."]}}